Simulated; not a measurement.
{"film": "amorphous InGaZnO₄", "defect": "an oxygen vacancy", "method": "Plane-wave PAW DFT in VASP 6.6.1, with the potentials In_d, Ga_d_GW, Zn, O and H, at 450 eV, in a periodic amorphous cell of about 72 metal atoms, made self-consistent at the one k-point (¼, ¼, ¼). Each run begins with a rough one in PBEsol, which in a charged cell gives a BRMIX warning, as it starts from neutral atoms. Every run is a single point at a structure that r²SCAN relaxed in our DFT code, in a cell that a learned potential had quenched. A defect's structure is a minimum from a search about one site. It needn't be the lowest there, nor its charge the stable one. The cell has one defect for about 100 O, and a uniform background cancels any charge. Its O are matched to the perfect film's by the least movement, which also names any vacant site, and a distance from the defect is from the nearest of that site and its H. r²SCAN and LAK are meta-GGAs, and HSE06 is a screened hybrid. A quadrupole coupling, as NMR sees it, is C_Q = eQV_zz/h, where V_zz is the largest principal value in size of the electric field gradient at the nucleus, with the atoms at rest and no spin. η is that tensor's asymmetry, from 0 to 1, and near 1 the sign of C_Q means little. Q is 2.85783 for ²H, −25.58 for ¹⁷O, 772 for ¹¹⁵In, 107 for ⁷¹Ga and 122 for ⁶⁷Zn, in mb (Pyykkö, Mol. Phys. 116, 1328, 2018), the last good to 8%. The cores are frozen, so their polarisation is left out. The atoms described are any H, any hydroxyl's O, the nearest metal to any H on metal and, where electrons are trapped, the nearby metal or pair of metals whose spheres gain most s electrons in r²SCAN. Beside an H, those must also match the metals that hold the electrons in our DFT code. If that leaves no O or no metal, the most changed one is added, which is that within 4 Å whose 1s level the defect moves most, up or down. In, Ga and Zn count as bonded to O within 2.65, 2.35 and 2.5 Å, and to H within 2.45, 2.2 and 2.25, and H to O within 1.3.", "film's_making": "The film is modelled by 8 cubic, periodic and stoichiometric cells of 168 atoms, with no surface and no hydrogen of their own. A learned potential cooled each from a melt, at 10 K/ps from 1,900 to 700 K, at no pressure. r²SCAN relaxed the cells to zero pressure, though a cube keeps a shear stress of about 1 GPa, and aged them: it put a vacancy (neutral, and +2) or a proton at each O, or a hydride beside each metal atom, relaxed, undid that and relaxed again, and kept any form that was over 0.04 eV lower with no O–O or metal–metal bond. A wider search can still find lower ones. A sputtered or ALD film isn't made so, and its structure may differ.", "known_errors": "Against PySCF's r²SCAN with all electrons in 11 small molecules, the gradients at In, Ga and Zn were on average 10 to 12% too small with the usual potentials, and 2 to 4% with semicore ones, which free the next s and p shells. With either they were about 4% too small at O, and 3% too large at H. In four cells of amorphous InGaZnO₄, semicore potentials raised In's by 10%, Ga's by 9% and Zn's by 4%. No value here is corrected for that. In five defects' cells with the usual potentials, a cutoff of 600 eV or four k-points moved an element's in r²SCAN by under 1% on average. No larger cell was tried, and no second code has repeated a film.", "lab_check": "Against seven measured couplings of Zn, Ga and O in crystalline oxides and hydroxides, r²SCAN's median miss was 20%, which misses our bar of 15%, LAK's 20% and HSE06's 18%. r²SCAN's were 20 to 26% too small at three Ga, 43% at the one Zn, and up to 17% too large at three O. With semicore potentials, which we tried afterwards, its median miss was 18%. We found none at In or H, or in a film.", "series": "Quadrupole couplings: oxygen vacancies in amorphous InGaZnO₄", "cell": {"name": "cell 3, site 109", "atoms_with_no_defect": "In24 Ga24 Zn24 O96", "side_Å": 12.92, "film's_density_g/cm³": 5.84}, "charge": "+2", "metals_about_the_vacant_site_in_the_perfect_film": "InZn3", "atoms_within_4_Å_of_the_defect_or_described_below,_by_their_numbers_in_this_cell,_xyz_in_Å": "the vacant site: 0.00 0.00 0.00; O 81: -1.39 -1.23 0.83; Zn 69: -1.11 -0.83 -1.70; In 21: -0.72 2.07 -0.22; O 88: 2.09 -0.98 0.19; Zn 70: 2.01 0.74 1.06; Zn 50: -0.27 -0.81 2.30; O 156: 0.38 1.67 -2.05; O 143: -2.07 0.81 -1.57; O 145: 0.96 2.43 1.00; O 124: -2.02 1.68 1.40; O 151: 1.23 0.15 2.77; Zn 63: -2.93 -0.13 1.45; Ga 37: 1.85 -2.76 0.58; O 97: -1.52 -2.70 -1.72; O 137: 3.28 1.02 -1.24; In 16: -1.45 -3.35 0.35; O 76: -0.37 -0.75 -3.62; O 73: 0.53 -3.70 -0.24; Ga 39: 2.16 1.77 -2.51", "nuclei": [{"nucleus": "¹⁷O of atom 81", "is": "the most changed O within 4 Å", "neighbours_(and_how_many_O_each_metal_has)": "Zn at 1.90 Å (3 O), Zn at 2.00 Å (4 O), In at 2.17 Å (5 O)", "from_the_defect_Å": 2.03, "in_the_perfect_film": "Zn at 1.90 Å (4 O), Zn at 1.93 Å (5 O), In at 2.05 Å (5 O)", "moved_from_there_Å": 0.95, "in_the_perfect_film_in_r²SCAN": {"C_Q_MHz": 5.05, "η": 0.66}, "C_Q_MHz": {"r²SCAN": 2.3, "LAK": 2.11, "HSE06": 2.48}, "η": {"r²SCAN": 0.73, "LAK": 0.71, "HSE06": 0.77}}, {"nucleus": "⁶⁷Zn of atom 69", "is": "the most changed metal within 4 Å", "neighbours": "O at 1.91, 1.91 and 2.06 Å; nearest metal Ga at 3.05 Å", "from_the_defect_Å": 2.19, "in_the_perfect_film": "O at 1.90, 1.96, 2.01 and 2.05 Å; nearest metal In at 2.96 Å", "moved_from_there_Å": 0.31, "in_the_perfect_film_in_r²SCAN": {"C_Q_MHz": 21.6, "η": 0.81}, "C_Q_MHz": {"r²SCAN": 38.9, "LAK": 39.6, "HSE06": 39.3}, "η": {"r²SCAN": 0.78, "LAK": 0.77, "HSE06": 0.82}}], "other_atoms_within_4_Å": {"columns": "the atom (and its neighbours), its distance from the defect in Å, C_Q in MHz in the perfect film in r²SCAN, the same here in r²SCAN, LAK and HSE06, and η here in r²SCAN", "rows": ["In 21 (5 O, was 6 O) 2.20 -258 146 144 154 0.90", "O 88 (InGaZn, was InGaZn2) 2.31 -3.24 4.72 4.30 5.00 0.28", "Zn 70 (4 O, was 5 O) 2.39 10.7 -15.7 -16.0 -16.3 0.95", "Zn 50 (3 O, was 5 O) 2.45 40.3 51.9 52.8 52.7 0.42", "O 156 (In2Ga) 2.67 4.35 5.66 5.22 5.94 0.10", "O 143 (In2GaZn) 2.72 -3.37 -2.95 -2.81 -3.05 0.87", "O 145 (InGaZn) 2.80 5.49 5.95 5.57 6.15 0.64", "O 124 (InGaZn, was InGaZn2) 2.98 3.95 5.38 4.99 5.60 0.57", "O 151 (GaZn2) 3.04 4.44 4.79 4.47 4.91 0.89", "Zn 63 (4 O) 3.27 -21.2 10.0 10.3 10.4 0.88", "Ga 37 (4 O) 3.37 21.0 -14.4 -14.3 -15.0 0.81", "O 97 (InGaZn2) 3.55 -2.04 1.97 1.95 1.99 0.72", "O 137 (InGa2, was InGa2Zn) 3.65 1.82 4.86 4.62 5.06 0.47", "In 16 (5 O) 3.66 168 -197 -195 -206 0.91", "O 76 (In2GaZn) 3.72 1.93 3.08 2.93 3.21 0.55", "O 73 (InGaZn) 3.74 4.97 4.53 4.17 4.75 0.51", "Ga 39 (4 O) 3.75 16.5 -7.6 -7.6 -7.8 0.84"]}, "run_times": ["r²SCAN ground state, with core levels and field gradients, in VASP, 2 runs (167 to 168 atoms): 440 to 464 s each on 16 vCPUs (AMD EPYC, Intel Xeon).", "LAK ground state, with core levels and field gradients, in VASP (167 atoms): 664 s on 16 vCPUs (Intel Xeon).", "HSE06 ground state, with core levels and field gradients, in VASP (167 atoms): 4,034 s on 16 vCPUs (Intel Xeon)."]}